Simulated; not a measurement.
{"formula": "RhF3", "space_group": "R-3c", "property": "point defect", "of": {"defect": "Cl on F's site"}, "method": {"name": "DD-RSH-CAM supercell at one k-point, with the atoms held where r²SCAN left them after a search in PBEsol, and corrected for its size", "program": "VASP 6.6.1, with our DFT code for the band gap and the permittivities, and pydefect 0.10.1 for the correction", "known_error": "This sort of defect wasn't checked systematically, but donors' levels deeper than 0.1 eV were 0.4 eV from measured ones on average, and anion vacancies' 0.2 eV."}, "notes": ["Charges from +2 to −2 were calculated, in a supercell of 64 atoms whose images lie 9.8 Å apart. There, at one mean-value k-point, away from Γ, VASP relaxed 14 defect structures with PBEsol, and then, with r²SCAN, the best at each charge that the defect held. A relaxation stops, often at its first step in the second functional, once it is predicted to gain under 4 meV more in the first or 8 meV in the second, and that gain is counted. One that runs out of steps may have up to 50 meV left. The size correction (after Kumagai and Oba) uses a static permittivity of 6.4 to 7.3 by axis.", "An electron that might trap itself beside it wasn't sought. Only the nearest neighbours are listed, so longer bonds may be left out.", "The remaining notes are on the crystal's structure and ground state.", "In our tests on compounds of Rh, Ir, Pd, Pt or Au with oxygen or a halogen, the gap in r²SCAN was typically 30 to 50% narrower than HSE06's, which may itself be too wide."], "values": {"host_band_gap_eV": 5.02, "stable_charges": [1, 0], "transition_levels": [{"charges": "+1/0", "above_valence_band_eV": 0.79, "below_conduction_band_eV": 4.23}]}, "structure": {"cell": {"a": 4.884, "c": 13.603}, "sites": [["Rh", "6b", 0, 0, 0], ["F", "18e", 0.3344, 0, 0.25]], "relaxed_in": "r²SCAN", "starting_structure": "a measured one from the Crystallography Open Database"}, "ground_state": {"method": "r²SCAN", "program": "our DFT code", "energy_above_hull_meV_per_atom": 0, "magnetic_order": "none"}, "notes_on_the_results": {"notes": ["VASP then ran DD-RSH-CAM on two of the defect's structures and on the perfect cell, with the atoms held. Those are the states that were stable in r²SCAN or might become so, and the hybrid hasn't tested any other charge. The valence-band top is the perfect cell's highest level, moved by r²SCAN's step from its k-point to the true top, and the gap of 5.0 eV is DD-RSH-CAM's by our DFT code. DD-RSH-CAM's share of exact exchange falls from 100% at short range to 18% at long range, which is the inverse of the crystal's electronic permittivity, and is half way between at 0.4 Å. Where a band edge is made of d levels whose shell isn't full, DD-RSH-CAM's gap can be far too wide: by 1 to 3 eV in the monoxides from MnO to NiO (Liu et al., 2020, J. Phys.: Condens. Matter 32, 015502). In our tests it is 0.7 eV too wide in TiO₂, whose shell is empty, and in LiCoO₂, whose cobalt has no moment, it is 6.5 eV where HSE06 gives 4.2.", "As the Fermi level rises through the gap, the defect's charge goes from +1 to 0. (+1/0) lies 0.79 eV above the valence-band top and 4.23 eV below the conduction-band bottom. No negative state was found to be stable in the gap.", "Counting from the valence-band top, the study from r²SCAN's energies, in HSE06's gap of 3.1 eV, has (+1/0) at 0.07 eV. That puts (+1/0) 3.08 eV below HSE06's conduction-band bottom. That study's energy at a charge of +1 isn't plain r²SCAN's, whose self-interaction tends to spread a carrier. The trapped hole's energy is taken from its orbital, as calculated in the same structure without that carrier.", "At a charge of 0, it has 2 Rh at 2.21 Å and 2 F at 2.65 Å, where F had 2 Rh at 1.98 Å and 2 F at 2.83 Å, and lies 0.3 Å off the site. At a charge of +1, with one unpaired electron and 89% of the atoms' spin on one Cl and two Rh, it has 2 Rh at 2.17 Å, where F had 2 Rh at 1.98 Å."]}, "run_times": {"this_property": ["Our DFT code, r²SCAN DFPT permittivity and Born charges with their ground state (8 atoms, 196 k-points, further k-points of its own for the field's response): 9 s on 16 vCPUs (AMD EPYC).", "Our DFT code, RPA@r²SCAN dielectric matrix at one q-point with its ground state (8 atoms, 9 k-points, 841 empty bands, 150 eV screening cutoff): 13 s on 4 vCPUs (AMD EPYC).", "Our DFT code, DD-RSH-CAM single point (8 atoms, 196 k-points): 32 s on 16 vCPUs (AMD EPYC).", "Our DFT code, DD-RSH-CAM's screened stand-in single point with band energies (8 atoms, 196 k-points, bands at 3 k-points): 44 s on 16 vCPUs (AMD EPYC).", "Our DFT code, r²SCAN single point (8 atoms, 100 k-points): 7 s on 4 vCPUs (AMD EPYC).", "Our DFT code, HSE06 single point with band energies (8 atoms, 196 k-points, bands at 3 k-points): 42 s on 16 vCPUs (AMD EPYC).", "Our DFT code, r²SCAN single point with band energies (8 atoms, 6×6×6 k-mesh, bands at 4 k-points): 7 s on 4 vCPUs (AMD EPYC).", "Our DFT code, r²SCAN DFPT Γ-point phonons, permittivity and Born charges with their ground state (8 atoms, 196 k-points, further k-points of its own for the field's response): 19 s on 16 vCPUs (AMD EPYC).", "pydefect, finite-size charge corrections, 15 runs: 2 s each on 4 vCPUs, summing to 30 s.", "Its runs, timed or not, include those on the perfect crystal, and the semilocal search for the defect's structures."]}}